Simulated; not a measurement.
{"formula": "Na2AgInI6", "space_group": "R3", "property": "orbital make-up of the electronic states", "method": {"name": "r²SCAN+rVV10, with Löwdin's projections of the states", "program": "our DFT code", "known_error": "In our tests on 61 crystals, our DFT code and VASP agreed within 0.05 eV on a centre and 1 point on a share nine times in ten, but another choice of orbitals often changes a share by 10 to 60% of itself, and typically moves a centre by 0.1 eV, or by 0.3 for an early metal's d and 0.7 for a metal's p."}, "notes": ["Our DFT code projects the states on free atoms' orbitals, made orthogonal by Löwdin's method, and our own script averages over energy, so counts and shares are approximate.", "A shell's centre is the mean energy of the middle 80% of its filled states, over all its element's atoms, and its marks are the means around their 10% and 90% points. Its count includes its share of the bonds, so a formally empty shell has one too.", "Energies are from the valence-band top, and states are counted down to −12 eV, or −17 for In 5s, In 5p and I 5p. A shell may have gaps between its marks, so its centre is a mean and needn't be a level. Weight in a distant band can pull a mark far out, and the centre too.", "The shares of the highest filled and the lowest empty state are means over any states that are degenerate with them. Those within 0.3 eV can differ, since a flatter band nearby can outweigh that state.", "The rest of the states lies in shells that aren't named, such as most elements' outer s, or in no orbital, as between the atoms. Most metals' empty p shells aren't projected on, so their neighbours' counts and shares take in part of that weight.", "These states are calculated without spin–orbit coupling, which would split I 5p and In 5p.", "The remaining notes are on the crystal's structure and ground state.", "r²SCAN+rVV10 puts Cu's and Ag's filled d levels too high, so such a compound's gap is typically 1 to 2 eV too narrow, and can close.", "With spin–orbit coupling a gap in r²SCAN+rVV10 is usually too narrow, so it needn't be nearer the real one than the gap without."], "caution": "The crystal's structure or ground state is in some doubt; see the notes after the results.", "values": {"filled_shells": {"Ag 4d": {"electrons_per_atom": 9.9, "centre_eV": -2.5, "lower_mark_eV": -3.3, "upper_mark_eV": -0.9}, "In 5s": {"electrons_per_atom": 1.1, "centre_eV": -5.41, "lower_mark_eV": -11.0, "upper_mark_eV": -4.3}, "In 5p": {"electrons_per_atom": 1.7, "centre_eV": null, "lower_mark_eV": null, "upper_mark_eV": -1.7}, "I 5p": {"electrons_per_atom": 5.4, "centre_eV": -1.37, "lower_mark_eV": -3.2, "upper_mark_eV": -0.3}}, "shares_within_0.3_eV_of_the_valence_band_top_percent": {"I 5p": 85, "Ag 4d": 13, "the rest": 1}, "shares_within_0.3_eV_of_the_conduction_band_bottom_percent": {"I 5p": 49, "In 5s": 42, "In 5p": 1, "Ag 4d": 1, "the rest": 7}, "shares_of_the_highest_filled_state_percent": {"I 5p": 81, "Ag 4d": 18, "the rest": 1}, "shares_of_the_lowest_empty_state_percent": {"I 5p": 41, "In 5s": 40, "In 5p": 1, "the rest": 17}}, "structure": {"cell": {"a": 7.749, "c": 20.93}, "sites": [["Na", "3a", 0, 0, 0], ["Na", "3a", 0, 0, 0.4822], ["Ag", "3a", 0, 0, 0.2091], ["In", "3a", 0, 0, 0.8021], ["I", "9b", -0.0031, 0.6966, 0.8937], ["I", "9b", 0.0321, 0.3422, 0.3955]], "relaxed_in": "r²SCAN+rVV10", "starting_structure": "a calculated one from the Alexandria database"}, "ground_state": {"method": "r²SCAN+rVV10", "program": "our DFT code", "energy_above_hull_meV_per_atom": 33, "magnetic_order": "none"}, "notes_on_the_results": {"notes": ["Part of In 5p lies far down, among the s bands, which pull its lower mark down to −11.8 eV, and can pull its centre too, which comes out at −5.04 eV, so neither is given as a value.", "The remaining notes are on the crystal's structure and ground state.", "Started from a learned potential's guess instead, DFT relaxes the crystal into another form, with space group R3 and 35.61 Å³ per atom, which is 9 meV per atom lower, and which the energy above the hull doesn't count."]}, "run_times": {"this_property": ["Our DFT code, r²SCAN+rVV10 single point with density of states (10 atoms, 4×4×4 k-mesh, 9×9×9 k-mesh for the density of states): 58 s on 16 vCPUs (Intel Xeon)."]}}